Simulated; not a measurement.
{"formula": "La2Ni4ZnSi3", "space_group": "P-4m2", "property": "optical response and colour of a metal", "method": {"name": "r²SCAN", "program": "dft", "known_error": "In our tests on 21 metals, its reflectance near 633 nm missed the measured one by 4 percentage points in the median, but by 19 to 28 in copper, TiN and AuAl₂, and in an earlier test by 38 in VN."}, "notes": ["The spectrum is that of independent particles, without local fields or spin–orbit coupling. The free electrons' damping isn't calculated, but taken as 0.1 eV. The transitions between bands are smeared by 0.1 eV, and their lifetimes, which would smooth peaks and dips, are left out.", "A reflectance is a flat surface's at normal incidence, and the colour is that of its mirror reflection in daylight. They and ε are means over polarisations. The film is free-standing and has that mean ε, and the sunlight is AM1.5G. The sphere is far smaller than the wavelength, and a value for a range is a mean over photon energy.", "r²SCAN misplaces the f levels of La, so the transitions from or to them are unreliable.", "The lowest plasmon is taken as the first energy at which ε₁ rises through zero with an ε₂ under 2, or under 5 if that zero is sharp. The strongest peak of energy loss can lie far higher. Over 8 eV ε₁ often grazes zero, so the plasmon can be many eV wide, and another zero could have counted. Its energy hasn't been tested against measurement."], "structure": {"cell": {"a": 4.121, "c": 9.591}, "sites": [["La", "2g", 0, 0.5, 0.2486], ["Ni", "1a", 0, 0, 0], ["Ni", "1b", 0.5, 0.5, 0], ["Ni", "2g", 0, 0.5, 0.6294], ["Zn", "1c", 0.5, 0.5, 0.5], ["Si", "1d", 0, 0, 0.5], ["Si", "2g", 0, 0.5, 0.8794]], "relaxed_in": "r²SCAN", "starting_structure": "a calculated one from the Alexandria database"}, "values": {"unscreened_plasma_energy_of_free_electrons_eV": 3.92, "least_unscreened_plasma_energy_over_polarisations_eV": 2.89, "polarisation_of_plasmon_and_onset": "across c", "lowest_plasmon_eV": 14.74, "interband_onset_eV": null, "reflectance_percent": {"450 nm": 44, "550 nm": 50, "633 nm": 55, "650 nm": 54}, "permittivity_at_633_nm": {"ε1": -2.2, "ε2": 18}, "interband_ε2": {"0.5 eV": 83, "0.75 eV": 41, "1 eV": 24, "1.25 eV": 19, "1.5 eV": 16, "2 eV": 17, "3 eV": 11, "5 eV": 9.5}, "plasmonic_quality_−ε1/ε2_at_633_nm": 0.12, "colour_CIELAB": {"L*": 76, "a*": 2, "b*": 7, "C*": 7}, "sunlight_absorbed_by_an_opaque_piece_percent": 42, "daylight_through_a_10_nm_film_percent": 31, "width_of_hyperbolic_range_eV": 0.0, "absorption_of_a_small_sphere_in_water_um2_per_um3": {"400 to 700 nm": 20, "700 to 1350 nm": 7.1}, "mean_interband_ε2_from_800_to_2500_nm": 32}, "ground_state": {"method": "r²SCAN", "program": "dft", "energy_above_hull_meV_per_atom": 6, "magnetic_order": "none"}, "notes_on_the_results": {"notes": ["The free electrons' plasma energy is 3.92 eV (4.3 across c and 2.9 along c). The plasmon is given for light polarised across c, where the crystal conducts best. That polarisation's ε₁ first rises through zero at 1.68 eV, but with an ε₂ of 17 that is too damped to count as a plasmon. The lowest zero that is sharp, or has little loss, is the plasmon at 14.74 eV.", "Up to 8 eV, the mean ε₂ of the transitions between bands has local peaks of 9.5 at 4.9 eV and 7.8 at 7.2 eV. For light polarised across c, the ε₂ of the transitions between bands is already over 1 at 0.3 eV, the lowest energy that is looked at, so no onset is given. A clear window, in which it stays under 1 just above the plasmon, is looked for only where the plasmon lies under 5 eV.", "The absorption of a small sphere of it in water has no strong, clear peak between 0.5 and 5 eV, but rises to 48 μm² per μm³ by 5 eV. The sphere's plasmon needs ε₁ near −3.5 and a small ε₂.", "From 2.37 eV to 3.76 eV, ε₁ is negative for one polarisation and positive for another, and that is the widest of several such stretches. But to count as hyperbolic it has to be larger in size than ε₂ in both, and no such range is 0.05 eV wide. Within that stretch it comes nearest at 2.72 eV, where ε is −2.0 + 12i across c and 2.6 + 9.3i along c."]}, "run_times": {"this_property": ["r²SCAN single point with independent-particle optics (10 atoms, 384 k-points, 93 empty bands): 60 min on 4 vCPUs (AMD EPYC)."]}}